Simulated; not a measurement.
{"formula": "Cu2Ti0.5La0.5In", "space_group": "Fm-3m", "property": "random alloy", "of": {"alloy": "Cu2Ti1-xLaxIn", "x": 0.5}, "method": {"name": "r²SCAN on a special quasirandom cell of 64 atoms, at 0 K and without the entropy of mixing", "program": "The DFT code, and icet 4.0 for the arrangement", "known_error": "We have no test on such alloys, and in our tests on eight alloys of two metals, the mixing energy missed the measured or fitted one by 17 meV per atom on average, and by 48 in Cu–Au."}, "notes": ["The distances are means over each shared site's 8 nearest atoms."], "structure": {"cell": {"a": 6.554}, "sites": [["Cu", "8c", 0.25, 0.25, 0.25], [{"Ti": 0.5, "La": 0.5}, "4a", 0, 0, 0], ["In", "4b", 0.5, 0.5, 0.5]], "relaxed_in": "r²SCAN", "starting_structure": "one between the relaxed Cu2TiIn and LaCu2In, both begun in the structure of Cu2TiIn, which is a measured one from the Crystallography Open Database"}, "values": {"mixing_energy_meV_per_atom": 31.3, "interaction_parameter_eV_per_shared_site": 0.501, "formation_energy_eV_per_atom": -0.194, "density_g_per_cm3": 7.91, "volume_Å3_per_atom": 17.59, "volume_above_vegards_law_percent": 1.4, "mean_nearest_neighbour_distances_Å": {"Cu–Ti": 2.69, "Cu–La": 3.02}}, "ground_state": {"method": "r²SCAN", "program": "dft", "energy_above_hull_meV_per_atom": 114}, "notes_on_the_results": {"notes": ["Among measured and predicted phases the hull is of TiCu4 (Pnma) and LaIn2 (Imma), and lies 83 meV per atom below the end members in this structure, from which the mixing energy is taken.", "The mixing energy takes the end members on the cell's own k-points, and would be 31.1 meV per atom with them on their usual meshes. In our tests on small cells of metals, the k-points left errors of up to 4 meV per atom in the mixing energy.", "Neither end member was found to have moments, and the cell was calculated without spin. Another cell, which was started with parallel spins on Ti, gave a mixing energy of 31.3 meV per atom, at x = 0.5.", "The structure is the supercell's average, in Cu2TiIn's symmetry, and the atoms lie up to 0.57 Å from its sites. A learned potential took the relaxation's first steps, and DFT finished it.", "The formation energy is relative to fcc Cu, double hcp La, ω-Ti (lower in r²SCAN than its usual form) and tetragonal In."]}, "run_times": {"this_property": ["r²SCAN single point, 7 runs: from 2 s (4 atoms, 8×8×8 k-mesh, light settings) to 8 s (8 atoms, 256 k-points, spin-polarised, light settings) on 4 vCPUs, summing to 41 s.", "r²SCAN relaxation, 2 runs (4 atoms): 5 s (15×15×15 k-mesh, 2 steps) and 10 s (9×9×9 k-mesh, 4 steps) on 4 vCPUs (AMD EPYC).", "r²SCAN single point with band energies (4 atoms, 9×9×9 k-mesh, bands at 132 k-points): 4 s on 4 vCPUs (AMD EPYC).", "The learned potential PET-MAD, first guess at the structure, which DFT may not use (4 atoms): 10 s on 4 vCPUs (AMD EPYC).", "r²SCAN single point, 8 runs: from 4 s (4 atoms, 5×5×5 k-mesh, spin-polarised) to 10 s (8 atoms, 256 k-points, spin-polarised, light settings) on 4 vCPUs (AMD EPYC), summing to 48 s.", "r²SCAN single point, 4 runs: from 13 s (4 atoms, 1,536 k-points) to 4.7 min (64 atoms, 96 k-points) on 16 vCPUs (AMD EPYC), summing to 9.3 min.", "r²SCAN relaxation, 2 runs (4 atoms, 4 steps): 7 s (8×8×8 k-mesh) and 12 s (14×14×14 k-mesh) on 4 vCPUs (AMD EPYC).", "r²SCAN relaxation, 3 runs (64 atoms, 48 k-points): from 6.1 min (5 steps) to 15 min (spin-polarised, 6 steps) on 16 vCPUs (AMD EPYC), summing to 32 min.", "r²SCAN single point with band energies (4 atoms, 8×8×8 k-mesh, bands at 108 k-points): 6 s on 4 vCPUs (AMD EPYC).", "The learned potential PET-OMat, relaxations of the shaken end members, with the choice of their supercell (64 atoms): 24 s on 4 vCPUs (AMD EPYC).", "icet and the learned potential PET-OMat, search for a special quasirandom structure, and its relaxation to start DFT from (64 atoms): 42 s on 4 vCPUs (AMD EPYC).", "Together these used 11 vCPU-hours.", "Its runs, timed or not, include those on its pure end members."]}}